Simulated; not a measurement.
{"formula": "CaBiVO5", "space_group": "P2_1/c", "property": "spin–orbit splittings at the band edges", "method": {"name": "r²SCAN with spin–orbit coupling", "program": "dft", "known_error": "In our tests on 11 semiconductors with no atom heavier than tellurium, r²SCAN's split-off energies were typically 5% under the measured ones (in Carrier and Wei, arXiv:cond-mat/0403409), while its gaps are usually too narrow, and its spin splittings have had only one test against measurement (Sakano et al., arXiv:1205.3005)."}, "notes": ["The bands, and so the gap, were made self-consistent with spin–orbit coupling, with no atom moved.", "The crystal has an inversion, which with time reversal keeps every level twofold, so no band's spins are split.", "Coordinates of k are in the reciprocal axes of the conventional cell.", "The remaining notes are on the crystal's structure and ground state.", "With spin–orbit coupling a gap in r²SCAN is usually too narrow, so it needn't be nearer the real one than the gap without."], "caution": "The crystal's structure or ground state is in some doubt; see the notes after the results.", "values": {"r²SCAN_gap_without_the_coupling_eV": 3.55, "r²SCAN_gap_with_the_coupling_eV": 3.44, "valence_top_at": "near k = (0.06, 0, −0.44)", "conduction_bottom_at": "zone-boundary point k = (0.5, 0, 0)", "valence_spin_splitting_meV": 0, "valence_spin_splitting_coefficient_α_eV_Å": 0, "conduction_spin_splitting_meV": 0, "conduction_spin_splitting_coefficient_α_eV_Å": 0}, "structure": {"cell": {"a": 5.708, "b": 11.815, "c": 8.127, "beta": 109.83}, "sites": [["Ca", "4e", 0.0469, 0.0898, 0.1883], ["Bi", "4e", 0.4597, 0.0917, 0.8295], ["V", "4e", 0.3296, 0.6449, 0.0231], ["O", "4e", 0.1863, 0.7267, 0.5012], ["O", "4e", 0.2548, 0.5595, 0.1745], ["O", "4e", 0.2738, 0.0232, 0.0139], ["O", "4e", 0.2574, 0.5759, 0.8257], ["O", "4e", 0.3657, 0.1764, 0.405]], "relaxed_in": "r²SCAN", "starting_structure": "a calculated one from the Alexandria database"}, "ground_state": {"method": "r²SCAN", "program": "dft", "energy_above_hull_meV_per_atom": 28, "magnetic_order": "none"}, "notes_on_the_results": {"notes": ["Without the coupling, neither edge is a threefold level that lies clear of the other bands, so no split-off energy is given.", "The remaining notes are on the crystal's structure and ground state.", "The crystal lies 28 meV per atom above another structure of this formula, a measured one (COD 2002619) in space group Pbca.", "The ground state's band edges weren't searched for again with spin–orbit coupling, so its gap with that may be too wide.", "Without spin–orbit coupling, a wide gap in r²SCAN of an oxide of Bi is typically within about 10% of the measured edge of absorption."]}, "run_times": {"this_property": ["r²SCAN+SOC single point with band energies (32 atoms, 24 k-points, with a search for the band edges over many further k-points): 36 s on 16 vCPUs (AMD EPYC)."]}}